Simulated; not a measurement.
{"formula": "Ni9Sn2S2", "space_group": "I-4m2", "property": "optical response and colour of a metal", "method": {"name": "r²SCAN", "program": "dft", "known_error": "In our tests on 21 metals, its reflectance near 633 nm missed the measured one by 4 percentage points in the median, but by 19 to 28 in copper, TiN and AuAl₂, and in an earlier test by 38 in VN."}, "notes": ["The spectrum is that of independent particles, without local fields or spin–orbit coupling. The free electrons' damping isn't calculated, but taken as 0.1 eV. The transitions between bands are smeared by 0.1 eV, and their lifetimes, which would smooth peaks and dips, are left out.", "A reflectance is a flat surface's at normal incidence, and the colour is that of its mirror reflection in daylight. They and ε are means over polarisations. The film is free-standing and has that mean ε, and the sunlight is AM1.5G. The sphere is far smaller than the wavelength, and a value for a range is a mean over photon energy.", "The lowest plasmon is taken as the first energy at which ε₁ rises through zero with an ε₂ under 2, or under 5 if that zero is sharp. The strongest peak of energy loss can lie far higher. Over 8 eV ε₁ often grazes zero, so the plasmon can be many eV wide, and another zero could have counted. Its energy hasn't been tested against measurement."], "structure": {"cell": {"a": 3.677, "c": 24.829}, "sites": [["Ni", "2a", 0, 0, 0], ["Ni", "4e", 0, 0, 0.1007], ["Ni", "4e", 0, 0, 0.25], ["Ni", "4e", 0, 0, 0.4009], ["Ni", "4f", 0, 0.5, 0.1774], ["Sn", "4f", 0, 0.5, 0.6747], ["S", "4f", 0, 0.5, 0.0501]], "relaxed_in": "r²SCAN", "starting_structure": "a calculated one from the Materials Project"}, "values": {"unscreened_plasma_energy_of_free_electrons_eV": 3.09, "least_unscreened_plasma_energy_over_polarisations_eV": 1.92, "polarisation_of_plasmon_and_onset": "across c", "lowest_plasmon_eV": 17.58, "interband_onset_eV": null, "reflectance_percent": {"450 nm": 49, "550 nm": 61, "633 nm": 69, "650 nm": 69}, "permittivity_at_633_nm": {"ε1": -13, "ε2": 18}, "interband_ε2": {"0.5 eV": 56, "0.75 eV": 63, "1 eV": 51, "1.25 eV": 43, "1.5 eV": 35, "2 eV": 17, "3 eV": 8.5, "5 eV": 6.0}, "plasmonic_quality_−ε1/ε2_at_633_nm": 0.7, "colour_CIELAB": {"L*": 83, "a*": 2, "b*": 11, "C*": 11}, "sunlight_absorbed_by_an_opaque_piece_percent": 37, "daylight_through_a_10_nm_film_percent": 31, "width_of_hyperbolic_range_eV": 0.0, "absorption_of_a_small_sphere_in_water_um2_per_um3": {"400 to 700 nm": 23, "700 to 1350 nm": 3.8}, "mean_interband_ε2_from_800_to_2500_nm": 49}, "ground_state": {"method": "r²SCAN", "program": "dft", "energy_above_hull_meV_per_atom": 8, "magnetic_order": "none"}, "notes_on_the_results": {"notes": ["The free electrons' plasma energy is 3.09 eV (3.5 across c and 1.9 along c). The plasmon is given for light polarised across c, where the crystal conducts best. That polarisation's ε₁ first rises through zero at 0.58 eV, but with an ε₂ of 52 that is too damped to count as a plasmon. The lowest zero that is sharp, or has little loss, is the plasmon at 17.58 eV.", "Up to 8 eV, the mean ε₂ of the transitions between bands has a local peak of 7.3 at 6.6 eV. For light polarised across c, the ε₂ of the transitions between bands is already over 1 at 0.3 eV, the lowest energy that is looked at, so no onset is given. A clear window, in which it stays under 1 just above the plasmon, is looked for only where the plasmon lies under 5 eV.", "At 633 nm, depending on the polarisation, it reflects 70% across c and 66% along c, a contrast of 3 points by the unrounded values.", "The absorption of a small sphere of it in water has no strong, clear peak between 0.5 and 5 eV, but rises to 51 μm² per μm³ by 5 eV. The sphere's plasmon needs ε₁ near −3.5 and a small ε₂.", "From 7.49 eV to 8 eV, the highest that is looked at, ε₁ is negative for one polarisation and positive for another, and that is the widest of several such stretches. But to count as hyperbolic it has to be larger in size than ε₂ in both, and no such range is 0.05 eV wide. Within that stretch it comes nearest at 7.68 eV, where ε is −0.43 + 5.0i across c and 0.89 + 4.9i along c."]}, "run_times": {"this_property": ["r²SCAN single point with independent-particle optics (13 atoms, 400 k-points, 100-point k-mesh for the optics, 204 bands, k·p interpolation between the k-points): 3.0 min on 4 vCPUs (AMD EPYC)."]}}